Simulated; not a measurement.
{"formula": "KPrP4O12", "space_group": "P2_1", "property": "band gap under pressure", "method": {"name": "r²SCAN, from cells of slightly less and more volume with the shape and atoms relaxed, at 0 K", "program": "our DFT code", "known_error": "In our tests of r²SCAN on nine mostly stiff crystals without moments, the gap's dE/d ln V was on average 1.0 eV from the measured one and its dE/dP 7 meV per GPa, though a soft crystal's error per GPa can be many times that; none of those tests used our PAW files with 4f in the core."}, "notes": ["With 4f held in the core, the band edges are those of the other electrons, and the real crystal may have a 4f level between them.", "The remaining notes are on the crystal's structure and ground state.", "Pr is calculated as trivalent, with its 4f electrons held in the core, so their moment and levels are left out. Its PAW file is pslibrary's, regenerated with an added f projector that was set by agreement with VASP.", "Pr's filled 4f level can really lie above the anions' bands, and narrow the gap greatly.", "The gap in r²SCAN is usually too narrow, unless a real 4f level lies inside it."], "values": {"gap_slope_with_pressure_meV_per_GPa": 70.5, "gap_slope_with_log_volume_eV": -3.24, "least_direct_gap_slope_with_log_volume_eV": -3.01, "hydrostatic_bulk_modulus_GPa": 46.0}, "structure": {"cell": {"a": 7.317, "b": 8.514, "c": 8.06, "beta": 92.02}, "sites": [["K", "2a", 0.2301, -0.0111, 0.2797], ["Pr", "2a", 0.2654, 0.3043, 0.7573], ["P", "2a", 0.0664, 0.9275, 0.9001], ["P", "2a", 0.1223, 0.5577, 0.3965], ["P", "2a", 0.3972, 0.7268, 0.8946], ["P", "2a", 0.4983, 0.9521, 0.6196], ["O", "2a", 0.039, 0.7113, 0.3495], ["O", "2a", 0.0442, 0.423, 0.2742], ["O", "2a", 0.0621, 0.3956, 0.9646], ["O", "2a", 0.1097, 0.5, 0.5697], ["O", "2a", 0.1848, 0.0681, 0.9253], ["O", "2a", 0.1869, 0.7737, 0.8698], ["O", "2a", 0.3304, 0.0512, 0.612], ["O", "2a", 0.3312, 0.5653, 0.3456], ["O", "2a", 0.417, 0.5674, 0.822], ["O", "2a", 0.4592, 0.7567, 0.0699], ["O", "2a", 0.4707, 0.3505, 0.5273], ["O", "2a", 0.4916, 0.3501, 0.2145]], "relaxed_in": "r²SCAN", "starting_structure": "a measured one from the Crystallography Open Database"}, "ground_state": {"method": "r²SCAN", "program": "our DFT code", "energy_above_hull_meV_per_atom": 0, "band_gap_eV": 6.22, "magnetic_order_without_4f_moments": "none"}, "notes_on_the_results": {"notes": ["With 2% less and more volume (steps of 0.02 in ln V), and the shape and atoms relaxed, the pressure changes by +0.95 and −0.89 GPa, which is a bulk modulus of 46.0 GPa. Each 1% of volume changes a by 0.39%, b by 0.39% and c by 0.21%, and the angles too.", "The r²SCAN gap changes by +62 meV when squeezed and by −68 meV when stretched, so dE/d ln V is −3.24 eV and dE/dP is 70.5 meV per GPa.", "The least direct gap changes by +62 meV when squeezed and by −59 meV when stretched, so its dE/d ln V is −3.01 eV and its dE/dP is 65.5 meV per GPa."]}, "run_times": {"this_property": ["Our DFT code, r²SCAN relaxation in a fixed cell, 7 runs (36 atoms, 90 k-points): from 37 s (5 steps) to 3.3 min (7 steps) on 16 vCPUs, summing to 10 min.", "Our DFT code, r²SCAN single point with band energies, 3 runs (36 atoms): from 27 s (24 k-points, bands at 38 k-points) to 38 s (3×3×3 k-mesh, bands at 34 k-points) on 16 vCPUs (Intel Xeon), summing to 1.7 min.", "Together these used 3.1 vCPU-hours."]}}